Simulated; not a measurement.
{"formula": "TlEuMo2O8", "space_group": "P4/nnc", "property": "magnetic ordering temperature, exchange couplings and magnons", "method": {"name": "r²SCAN+U (U = 5.4 eV on Eu) linear response, with a classical Monte Carlo", "program": "The DFT code and UppASD 6.0.2", "known_error": "Our tests had too few crystals with such spins to give its error."}, "notes": ["These values belong to the calculated collinear order, which may well not be the real one, and another order would have others.", "The spins are turned slightly, with all the electrons free to relax, and the energy is mapped on E = −Σ J e·e over pairs of unit vectors, so a positive J favours parallel spins.", "The response is on a k-mesh of 75 points, with 252 empty bands and a smearing of 0.05 eV.", "The values leave out spin–orbit coupling.", "The remaining notes are on the crystal's structure and ground state.", "r²SCAN puts Eu's filled 4f levels too high, which narrows the gap of a compound of divalent Eu or closes it, and its volume can be 5% too small. It also binds trivalent Eu too weakly, by about 0.6 eV for each Eu atom beyond its usual error, in our test against measurement.", "Beside the open 4f shell of trivalent Ce, Eu or Yb, the gap in r²SCAN usually opens at the 4f levels, and was 4 to 8 times too narrow in our tests on five oxides.", "r²SCAN can choose the wrong magnetic order, or give one to a crystal that really has none."], "caution": "Some of these results are doubtful; see the notes after them.", "structure": {"origin_choice": 2, "cell": {"a": 6.261, "c": 9.482}, "sites": [["Tl", "2a", 0.25, 0.25, 0.25], ["Eu", "2b", 0.25, 0.25, 0.75], ["Mo", "4d", 0.25, 0.75, 0], ["O", "16k", 0.0537, 0.637, 0.1116]], "relaxed_in": "r²SCAN", "starting_structure": "a calculated one from the Materials Project"}, "values": {"curie_temperature_K": null}, "ground_state": {"method": "r²SCAN", "program": "dft", "energy_above_hull_meV_per_atom": 0, "magnetic_order": "ferromagnetic", "kind_of_order_is_decided_in_this_method": false}, "notes_on_the_results": {"notes": ["In this calculation it is an insulator. Its spins are Eu 6.00 μB, with what they induce around them.", "No coupling reaches 0.01 meV, so its spins are as good as free, and there are no values.", "In our tests this response put near neighbours' couplings up to about 4 meV too far in favour of the order that it started from. With couplings as weak as these, that can decide whether the order is stable, and raise its temperature and its magnons' energies and speeds.", "The remaining notes are on the crystal's structure and ground state.", "Its Eu has a moment of about 6 μB, which marks it as trivalent, or nearly so. The real trivalent ion has no moment in its ground state, since its orbital moment, which is left out here, cancels its spin. r²SCAN also puts its one empty majority-spin 4f level at or just above the Fermi level, which closes any real gap or makes it far too narrow.", "The magnetic order is undecided, since the lowest states are too close to rank with confidence.", "The gap depends on the order: in r²SCAN and on the same k-points, another state, with opposed spins and no net moment, has a gap that is 0.16 eV wider."]}, "run_times": {"this_property": ["r²SCAN+U single point (24 atoms, 36 k-points, spin-polarised, light settings): 19 s on 4 vCPUs (AMD EPYC).", "r²SCAN+U single point with exchange couplings (24 atoms, 75 k-points, spin-polarised): 3.3 min on 16 vCPUs (AMD EPYC).", "Together these used 54 vCPU-minutes."]}}